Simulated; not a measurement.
{"formula": "Sc2S3", "space_group": "R-3", "property": "effective masses", "method": {"name": "r²SCAN without spin–orbit coupling or phonons, as the bare bands' conductivity masses, averaged over each edge's carriers at 300 K", "program": "The DFT code and BoltzTraP2 26.3.1", "known_error": "In our tests against HSE06 with spin–orbit coupling, r²SCAN's mean masses were 8% off for the electrons of 12 semiconductors and 13% off for the holes of nine, which were mostly too light."}, "notes": ["A carrier's mass is the harmonic mean over directions.", "The distance to the next band is the least at one k-point, among the states within 0.1 eV of the edge.", "Spin–orbit coupling splits a degenerate valence top, and can make the holes' density-of-states mass lighter.", "Coordinates of k are in the reciprocal axes of the conventional cell.", "The remaining notes are on the crystal's structure and ground state.", "The gap in r²SCAN is typically 20 to 30% too narrow, by our tests."], "caution": "The crystal's structure or ground state is in some doubt; see the notes after the results.", "structure": {"cell": {"a": 6.425, "c": 18.255}, "sites": [["Sc", "3a", 0, 0, 0], ["Sc", "3b", 0, 0, 0.5], ["Sc", "6c", 0, 0, 0.1816], ["S", "18f", 0.0121, 0.3202, 0.0884]], "relaxed_in": "r²SCAN", "starting_structure": "a calculated one from the Alexandria database"}, "values": {"electron_mass_mₑ": 1.3, "electron_masses_by_direction_mₑ": {"in the ab plane": 1.0, "along c": 2.5}, "electron_density_of_states_mass_mₑ": 6.5, "effective_density_of_conduction_states_at_300_K_per_cm3": 4.2e+20, "conduction_bottom_at": "zone-boundary point k = (0, 0.5, 1)", "distance_to_the_next_conduction_band_eV": 0.28, "hole_mass_mₑ": 0.68, "hole_masses_by_direction_mₑ": {"in the ab plane": 0.5, "along c": 2.4}, "hole_density_of_states_mass_mₑ": 1.3, "effective_density_of_valence_states_at_300_K_per_cm3": 3.8e+19, "valence_top_at": "Γ", "distance_to_the_next_valence_band_eV": 0.0}, "ground_state": {"method": "r²SCAN", "program": "dft", "energy_above_hull_meV_per_atom": 22, "magnetic_order": "none"}, "notes_on_the_results": {"notes": ["Two bands meet at the valence top.", "The remaining notes are on the crystal's structure and ground state.", "The crystal lies 22 meV per atom above another structure of this formula, one from the Materials Project in space group Fddd."]}, "run_times": {"this_property": ["r²SCAN single point with band energies, 3 runs (10 atoms, 50 k-points): from 5 s (bands at 1 k-point) to 10 s (bands at 56 k-points) on 4 vCPUs (AMD EPYC), summing to 21 s.", "r²SCAN single point with band energies, 4 runs (10 atoms, 50 k-points): from 10 s to 17 s (both of those: bands at 320 k-points) on 16 vCPUs (AMD EPYC), summing to 54 s.", "BoltzTraP2, band interpolation and Boltzmann transport (10 atoms, 5 bands, 593 irreducible k-points): 31 s on 4 vCPUs (Intel Xeon).", "Together these used 18 vCPU-minutes."]}}